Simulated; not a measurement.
{"material": "amorphous B₅₄Si₄₆ at 2.346 g/cm³", "family": "covalent amorphous films", "design": {"base": "B", "second": "Si", "second_percent": 46, "third": null, "third_percent": 0, "fourth": null, "fourth_percent": 0, "packing": 99}, "nominal_atomic_percent": {"B": 54.0, "Si": 46.0}, "method": "One cell of this glass, which learned potentials quenched from the melt and DFT then relaxed. One cell's values scatter about the glass's. Springs hindered gas molecules from forming while it was hot, and where there is Si they also hinder any O from bonding to C or H. The density is an input. So fast a quench leaves far more dangling bonds than a real film has, and the composition may really crystallise or unmix. VASP then calculated the cells in r²SCAN+rVV10 at one k-point, without spin. A cell counts as relaxed if no force is over 0.15 eV/Å. A learned potential proposes how the ions follow a strain or a field, and directions in which it slides are pinned. That can leave one cell's modulus a fifth too high. The moduli are Voigt's averages, an upper bound. Neighbours are counted within 0.4 Å of the sum of their covalent radii but not across four-membered rings, and their means are over the atoms other than hydrogen. The mean bond length averages each kind of bond's median, and leaves out bonds to hydrogen. The formation energy is from the elements' crystals and molecules, whose runs had their own cutoff and k-meshes, with no correction. The electrons' responses are plain r²SCAN's. The spectrum is of independent electrons on a finer mesh, with the empty bands raised by HSE06's shift. The index is at 633 nm, from ε∞ in a finite field, with that spectrum's dispersion. A defect's absorption can pull a cell's index below √ε∞.", "check_against_measurements": {"summary": "Against measurements on deposited films, at their measured densities, this method's mean error, and its root-mean-square error in a change, were: Young's modulus 15% high and 31% (9 cases, and 4 with no value); index 31% high and 76% (10 cases, and 7 with no value); dielectric constant κ 4% low and 23% (13 cases, and 1 with no value). Over amorphous materials of all sorts, they were 1% high and 2% for 50 bond lengths, and 1% high and 13% for 53 coordination numbers. The index did no better than predicting no change. No formation energy or thermal conductivity was compared.", "properties": {"Young's modulus": {"bar": "missed, with an error in a change of 31%, against a bar of 22% and 143% for predicting no change", "least_change_taken_as_resolved": "37%"}, "dielectric constant κ": {"bar": "missed, with an error in a change of 23%, against a bar of 15% and 40% for predicting no change", "least_change_taken_as_resolved": "27%"}, "mean bond length": {"bar": "missed, with an error in a change of 2.7% among films, against a bar of 2% and 22% for predicting no change", "least_change_taken_as_resolved": "4%"}, "mean coordination number": {"bar": "missed, with an error in a change of 13% (15% among films), against a bar of 10% and 69% for predicting no change", "least_change_taken_as_resolved": "17%"}}, "failed": {"refractive index": "an error in a change of 76%, against a bar of 3.5% and 18% for predicting no change"}}, "atoms_in_the_cell": {"B": 54, "Si": 46}, "density_g_per_cm3": 2.346, "youngs_modulus_gpa": 169.804, "mean_coordination": 4.92, "mean_bond_length_angstrom": 2.029, "formation_energy_ev_per_atom": 0.312, "pressure_gpa": -3.022, "bulk_modulus_gpa": 100.626, "shear_modulus_gpa": 69.663, "failures": [], "structure_from_the_learned_potential": {"cubic_cell_side_angstrom": 10.991, "positions_angstrom": {"B": [[6.499, 7.92, 2.767], [0.646, 7.914, 6.381], [1.784, 5.328, 9.047], [0.682, 7.292, 4.713], [4.989, 1.333, 7.969], [5.442, 8.425, 10.07], [7.833, 5.654, 0.066], [8.747, 7.153, 0.109], [10.443, 6.109, 4.398], [3.85, 7.063, 5.219], [2.83, 4.825, 10.349], [6.656, 9.433, 10.664], [1.287, 4.708, 6.146], [6.015, 5.264, 4.331], [5.921, 0.775, 2.031], [3.637, 7.844, 3.676], [4.712, 1.012, 6.224], [4.803, 3.025, 8.369], [7.97, 7.005, 9.526], [6.161, 9.245, 4.122], [4.076, 3.647, 9.876], [5.826, 6.004, 2.779], [5.043, 3.376, 0.439], [4.558, 8.795, 4.959], [2.316, 4.994, 7.461], [10.215, 7.5, 5.57], [4.719, 4.986, 10.552], [7.825, 10.437, 0.058], [4.569, 2.427, 5.185], [0.552, 9.372, 7.117], [10.827, 4.615, 5.349], [3.524, 2.804, 3.847], [10.727, 5.002, 0.088], [0.169, 5.72, 9.5], [6.204, 10.98, 0.449], [10.455, 6.724, 10.812], [4.892, 8.857, 3.029], [1.86, 10.723, 4.416], [7.329, 8.017, 4.392], [9.382, 5.76, 0.931], [5.009, 5.814, 5.628], [5.436, 4.484, 8.943], [4.686, 7.254, 2.362], [6.313, 0.642, 6.955], [9.025, 4.276, 0.024], [1.14, 5.535, 4.563], [7.284, 6.445, 3.617], [4.236, 6.008, 3.715], [3.983, 2.481, 6.932], [4.931, 9.964, 10.77], [6.122, 1.42, 5.28], [6.942, 8.422, 9.091], [5.076, 7.464, 6.387], [6.264, 8.553, 5.717]], "Si": [[9.117, 10.785, 4.169], [9.985, 4.075, 9.223], [4.108, 0.213, 9.417], [4.399, 10.358, 1.725], [4.322, 4.646, 7.112], [1.98, 2.842, 6.843], [7.673, 2.249, 6.545], [9.364, 5.766, 6.211], [1.449, 1.937, 0.87], [4.541, 2.249, 2.129], [7.011, 6.476, 5.714], [3.501, 10.413, 5.673], [0.692, 9.747, 9.022], [8.675, 3.3, 3.225], [0.125, 10.659, 5.577], [9.9, 1.576, 6.315], [10.587, 2.835, 4.517], [2.132, 6.626, 6.137], [3.486, 1.992, 10.809], [4.551, 7.042, 0.299], [1.798, 1.848, 4.47], [1.749, 8.623, 3.673], [9.581, 6.351, 8.426], [0.308, 0.85, 10.026], [6.507, 1.987, 0.25], [7.825, 8.487, 1.259], [6.72, 2.338, 8.689], [2.116, 0.108, 2.317], [9.063, 5.65, 2.979], [0.903, 8.113, 10.682], [2.853, 9.845, 7.903], [0.08, 2.288, 8.203], [0.79, 9.273, 1.677], [2.757, 6.983, 9.785], [6.747, 0.204, 3.8], [7.597, 4.95, 9.184], [6.76, 3.365, 4.641], [8.565, 2.623, 1.016], [9.559, 9.945, 2.03], [8.783, 8.879, 5.484], [9.394, 0.576, 0.329], [7.122, 9.62, 7.238], [1.564, 4.361, 0.936], [6.144, 5.107, 1.026], [2.659, 4.687, 3.372], [4.353, 8.005, 8.286]]}}, "structure_relaxed_by_dft": {"cubic_cell_side_angstrom": 10.991, "positions_angstrom": {"B": [[6.516, 7.974, 2.759], [0.696, 7.894, 6.419], [1.787, 5.255, 9.038], [0.711, 7.294, 4.756], [4.947, 1.314, 7.951], [5.433, 8.413, 10.013], [7.807, 5.626, 0.081], [8.706, 7.161, 0.063], [10.437, 6.129, 4.399], [3.934, 7.052, 5.218], [2.781, 4.788, 10.378], [6.639, 9.426, 10.567], [1.284, 4.739, 6.173], [6.042, 5.281, 4.354], [5.881, 0.793, 1.939], [3.686, 7.838, 3.694], [4.677, 1.015, 6.2], [4.79, 3.042, 8.364], [7.921, 6.998, 9.511], [6.165, 9.304, 4.115], [4.028, 3.663, 9.855], [5.837, 5.984, 2.799], [5.023, 3.378, 0.418], [4.589, 8.82, 4.946], [2.377, 5.012, 7.461], [10.237, 7.53, 5.595], [4.643, 5.056, 10.528], [7.791, 10.449, 10.891], [4.576, 2.434, 5.156], [0.606, 9.331, 7.201], [10.808, 4.632, 5.366], [3.496, 2.812, 3.838], [10.718, 4.986, 0.132], [0.178, 5.674, 9.513], [6.219, 10.893, 0.436], [10.44, 6.707, 10.789], [4.919, 8.885, 3.007], [1.78, 10.721, 4.443], [7.392, 8.086, 4.369], [9.366, 5.792, 0.924], [5.117, 5.835, 5.717], [5.425, 4.498, 8.988], [4.735, 7.291, 2.354], [6.289, 0.646, 6.949], [9.007, 4.277, 0.032], [1.136, 5.547, 4.568], [7.319, 6.502, 3.599], [4.233, 6.057, 3.649], [3.964, 2.513, 6.932], [4.9, 9.941, 10.754], [6.097, 1.442, 5.263], [6.965, 8.451, 9.064], [5.161, 7.467, 6.409], [6.286, 8.629, 5.692]], "Si": [[9.0, 10.619, 4.048], [9.932, 4.068, 9.213], [4.105, 0.193, 9.403], [4.339, 10.321, 1.698], [4.371, 4.664, 7.133], [1.955, 2.861, 6.856], [7.686, 2.23, 6.556], [9.383, 5.851, 6.288], [1.47, 1.933, 0.901], [4.472, 2.24, 2.109], [7.062, 6.53, 5.693], [3.479, 10.422, 5.666], [0.735, 9.75, 9.1], [8.687, 3.317, 3.215], [0.043, 10.557, 5.63], [9.895, 1.504, 6.347], [10.55, 2.828, 4.567], [2.208, 6.601, 6.082], [3.503, 1.991, 10.79], [4.585, 7.109, 0.307], [1.769, 1.886, 4.494], [1.816, 8.615, 3.71], [9.615, 6.398, 8.527], [0.307, 0.856, 10.05], [6.514, 2.052, 0.275], [7.826, 8.543, 1.208], [6.661, 2.209, 8.694], [2.084, 0.077, 2.351], [9.072, 5.678, 2.968], [0.938, 8.049, 10.695], [2.861, 9.801, 7.889], [0.077, 2.287, 8.213], [0.844, 9.178, 1.703], [2.797, 6.893, 9.793], [6.719, 0.248, 3.756], [7.591, 4.91, 9.186], [6.765, 3.379, 4.629], [8.596, 2.604, 1.018], [9.644, 9.885, 1.956], [8.798, 8.919, 5.631], [9.37, 0.534, 0.306], [7.087, 9.669, 7.257], [1.54, 4.355, 1.007], [6.083, 5.124, 1.027], [2.629, 4.7, 3.307], [4.356, 7.978, 8.285]]}}, "run_times": ["melt and quenches on learned NEPs in LAMMPS, and an anneal on PET-MAD-S 1.6, 6 runs (100 atoms): 3,920 to 4,036 s each on 4 vCPUs (AMD EPYC).", "r²SCAN+rVV10 relaxation in VASP, 6 runs (100 atoms): 272 to 557 s each on 16 vCPUs (AMD EPYC, Intel Xeon).", "r²SCAN response to a field in VASP, 2 runs (100 atoms): 1,123 to 1,375 s each on 16 vCPUs (AMD EPYC).", "r²SCAN+rVV10 force constants in VASP, 2 runs (100 atoms): 297 to 467 s each on 16 vCPUs (AMD EPYC, Intel Xeon).", "r²SCAN+rVV10 elastic constants in VASP, 6 runs (100 atoms): 546 to 952 s each on 16 vCPUs (AMD EPYC, Intel Xeon).", "HSE06 levels in VASP, 4 runs (100 atoms): 41 to 59 s each on 16 vCPUs (AMD EPYC, Intel Xeon).", "r²SCAN optical spectrum in VASP, 4 runs (100 atoms): 117 to 233 s each on 16 vCPUs (AMD EPYC, Intel Xeon).", "r²SCAN response to a field in VASP, with no result, 2 runs: 50 to 1,450 s each on 16 vCPUs (AMD EPYC)."]}